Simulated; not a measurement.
{"formula": "Zr4PtAl", "space_group": "I422", "property": "orbital make-up of the electronic states", "method": {"name": "r²SCAN, with Löwdin's projections of the states", "program": "our DFT code", "known_error": "In our tests on 61 crystals, our DFT code and VASP agreed within 0.05 eV on a centre and 1 point on a share nine times in ten, but another choice of orbitals often changes a share by 10 to 60% of itself, and typically moves a centre by 0.1 eV, or by 0.3 for an early metal's d and 0.7 for a metal's p."}, "notes": ["Our DFT code projects the states on free atoms' orbitals, made orthogonal by Löwdin's method, and our own script averages over energy, so counts and shares are approximate.", "A shell's centre is the mean energy of the middle 80% of its filled states, over all its element's atoms, and its marks are the means around their 10% and 90% points. Its count includes its share of the bonds, so a formally empty shell has one too.", "Energies are from the Fermi level, and states are counted down to −12 eV, or −17 for Zr 4d and Al 3p. A shell may have gaps between its marks, so its centre is a mean and needn't be a level. Weight in a distant band can pull a mark far out, and the centre too.", "Densities of states are of both spins, and are converged to about 5%, except beside narrow peaks and in dips. Those at the Fermi level are averaged over about 0.1 eV, so beside a steep edge they take in its tail.", "The rest of the states lies in shells that aren't named, such as most elements' outer s, or in no orbital, as between the atoms. Most metals' empty p shells aren't projected on, so their neighbours' counts and shares take in part of that weight.", "These states are calculated without spin–orbit coupling, which would split Pt 5d."], "structure": {"cell": {"a": 6.795, "c": 5.322}, "sites": [["Zr", "8j", 0.1558, 0.6558, 0.25], ["Pt", "2a", 0, 0, 0], ["Al", "2b", 0, 0, 0.5]], "relaxed_in": "r²SCAN", "starting_structure": "a calculated one, made by putting other elements into a structure from the Materials Project or the Crystallography Open Database and relaxing it with the learned potential PET-OMat"}, "values": {"filled_shells": {"Zr 4d": {"electrons_per_atom": 3.1, "centre_eV": -1.41, "lower_mark_eV": -4.3, "upper_mark_eV": -0.3}, "Pt 5d": {"electrons_per_atom": 8.9, "centre_eV": -4.24, "lower_mark_eV": -4.8, "upper_mark_eV": -2.7}, "Al 3p": {"electrons_per_atom": 2.4, "centre_eV": -2.34, "lower_mark_eV": -5.0, "upper_mark_eV": -0.5}}, "states_at_the_fermi_level_per_eV_per_atom": 0.91, "mean_states_per_eV_per_atom_in_ranges_from_the_fermi_level": {"−1.5 to 0 eV": 1.18, "−0.3 to 0 eV": 0.72, "0 to 0.3 eV": 1.28, "0 to 1.5 eV": 0.83}, "shares_at_the_fermi_level_percent": {"Zr 4d": 78, "Al 3p": 6, "Pt 5d": 5, "the rest": 11}, "states_at_the_fermi_level_per_eV_per_atom_of_its_element": {"Zr 4d": 1.07, "Pt 5d": 0.26, "Al 3p": 0.32}}, "ground_state": {"method": "r²SCAN", "program": "our DFT code", "energy_above_hull_meV_per_atom": 28, "magnetic_order": "none"}, "notes_on_the_results": {"notes": ["Within 1.5 eV of the Fermi level the density of states, per eV and atom and averaged over about 0.1 eV, is highest (1.77) at −0.75 eV. It stays above half of that from −1.28 to −0.23 eV. Within 1.5 eV of the Fermi level it is lowest (0.36) at +0.85 eV."]}, "run_times": {"this_property": ["Our DFT code, r²SCAN single point with density of states (6 atoms, 9×9×9 k-mesh, 16×16×16 k-mesh for the density of states): 20 s on 16 vCPUs (AMD EPYC)."]}}